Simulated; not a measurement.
{"formula": "C6H15Cl3N3P3", "space_group": "P-1", "property": "electric field gradients and quadrupole couplings", "method": {"name": "r²SCAN+rVV10", "program": "dft", "known_error": "In our tests on 74 crystals, 83 quadrupole couplings of various elements lay typically 10% from the measured ones, and within 25% four times in five, though small ones can be far off."}, "notes": ["The gradients are for atoms at rest. Vzz is the tensor's principal value of largest size. A coupling is the size of eQVzz/h, for the isotope's tabulated quadrupole moment Q (Stone, IAEA, INDC(NDS)-0833, 2021). A site's number counts its element's sites in the structure's order.", "Our tests had no ²H, and no ¹⁴N in a molecule. Where water or a CH₃, NH₃ or NH₄ group turns, a measured coupling is an average, and can be far smaller.", "The remaining notes are on the crystal's structure and ground state.", "In a crystal of molecules, the gap in r²SCAN+rVV10 was typically 35 to 45% narrower than by G₀W₀ in our tests."], "structure": {"cell": {"a": 5.517, "b": 10.19, "c": 12.242, "alpha": 89, "beta": 81.53, "gamma": 79.09}, "sites": [["C", "2i", 0.0057, 0.1248, 0.3292], ["C", "2i", 0.2327, 0.015, 0.3322], ["C", "2i", 0.2672, 0.5018, 0.3607], ["C", "2i", 0.3218, 0.7299, 0.9746], ["C", "2i", 0.428, 0.2424, 0.0792], ["C", "2i", 0.4684, 0.5726, 0.6372], ["H", "2i", 0.0181, 0.8454, 0.7553], ["H", "2i", 0.0294, 0.2122, 0.3739], ["H", "2i", 0.1649, 0.9066, 0.6316], ["H", "2i", 0.1517, 0.4388, 0.3293], ["H", "2i", 0.1669, 0.7986, 0.9458], ["H", "2i", 0.1763, 0.5323, 0.4443], ["H", "2i", 0.2619, 0.9925, 0.4175], ["H", "2i", 0.301, 0.629, 0.9538], ["H", "2i", 0.2755, 0.3135, 0.0518], ["H", "2i", 0.3566, 0.506, 0.6088], ["H", "2i", 0.4024, 0.0455, 0.2907], ["H", "2i", 0.3791, 0.6091, 0.7194], ["H", "2i", 0.4143, 0.2515, 0.1689], ["H", "2i", 0.4067, 0.1415, 0.06], ["H", "2i", 0.4698, 0.6575, 0.5816], ["P", "2i", 0.1789, 0.7647, 0.3719], ["P", "2i", 0.2017, 0.9001, 0.1428], ["P", "2i", 0.2755, 0.5912, 0.1569], ["N", "2i", 0.2136, 0.8865, 0.2801], ["N", "2i", 0.2568, 0.6253, 0.2929], ["N", "2i", 0.2893, 0.7401, 0.0979], ["Cl", "2i", 0.1038, 0.4311, 0.8522], ["Cl", "2i", 0.1926, 0.0675, 0.8647], ["Cl", "2i", 0.2279, 0.2172, 0.5895]], "relaxed_in": "r²SCAN+rVV10", "starting_structure": "a measured one from the Crystallography Open Database"}, "values": {"sites": {"C1": {"Vzz_1e21_V_per_m2": 0.67, "asymmetry": 0.14}, "C2": {"Vzz_1e21_V_per_m2": 3.72, "asymmetry": 0.19}, "C3": {"Vzz_1e21_V_per_m2": 3.45, "asymmetry": 0.08}, "C4": {"Vzz_1e21_V_per_m2": 3.74, "asymmetry": 0.13}, "C5": {"Vzz_1e21_V_per_m2": 0.86, "asymmetry": 0.66}, "C6": {"Vzz_1e21_V_per_m2": 0.86, "asymmetry": 0.24}, "H1": {"Vzz_1e21_V_per_m2": 2.79, "asymmetry": 0.04, "isotope": "2H", "quadrupole_coupling_size_MHz": 0.193, "highest_NQR_line_MHz": 0.146}, "H2": {"Vzz_1e21_V_per_m2": 2.81, "asymmetry": 0.02, "isotope": "2H", "quadrupole_coupling_size_MHz": 0.194, "highest_NQR_line_MHz": 0.147}, "H3": {"Vzz_1e21_V_per_m2": 2.79, "asymmetry": 0.03, "isotope": "2H", "quadrupole_coupling_size_MHz": 0.193, "highest_NQR_line_MHz": 0.146}, "H4": {"Vzz_1e21_V_per_m2": 2.65, "asymmetry": 0.07, "isotope": "2H", "quadrupole_coupling_size_MHz": 0.183, "highest_NQR_line_MHz": 0.14}, "H5": {"Vzz_1e21_V_per_m2": 2.65, "asymmetry": 0.09, "isotope": "2H", "quadrupole_coupling_size_MHz": 0.183, "highest_NQR_line_MHz": 0.141}, "H6": {"Vzz_1e21_V_per_m2": 2.67, "asymmetry": 0.09, "isotope": "2H", "quadrupole_coupling_size_MHz": 0.184, "highest_NQR_line_MHz": 0.142}, "H7": {"Vzz_1e21_V_per_m2": 2.65, "asymmetry": 0.08, "isotope": "2H", "quadrupole_coupling_size_MHz": 0.183, "highest_NQR_line_MHz": 0.141}, "H8": {"Vzz_1e21_V_per_m2": 2.6, "asymmetry": 0.11, "isotope": "2H", "quadrupole_coupling_size_MHz": 0.18, "highest_NQR_line_MHz": 0.14}, "H9": {"Vzz_1e21_V_per_m2": 2.77, "asymmetry": 0.03, "isotope": "2H", "quadrupole_coupling_size_MHz": 0.191, "highest_NQR_line_MHz": 0.145}, "H10": {"Vzz_1e21_V_per_m2": 2.78, "asymmetry": 0.03, "isotope": "2H", "quadrupole_coupling_size_MHz": 0.192, "highest_NQR_line_MHz": 0.146}, "H11": {"Vzz_1e21_V_per_m2": 2.66, "asymmetry": 0.07, "isotope": "2H", "quadrupole_coupling_size_MHz": 0.184, "highest_NQR_line_MHz": 0.141}, "H12": {"Vzz_1e21_V_per_m2": 2.8, "asymmetry": 0.04, "isotope": "2H", "quadrupole_coupling_size_MHz": 0.194, "highest_NQR_line_MHz": 0.147}, "H13": {"Vzz_1e21_V_per_m2": 2.82, "asymmetry": 0.03, "isotope": "2H", "quadrupole_coupling_size_MHz": 0.195, "highest_NQR_line_MHz": 0.148}, "H14": {"Vzz_1e21_V_per_m2": 2.75, "asymmetry": 0.04, "isotope": "2H", "quadrupole_coupling_size_MHz": 0.19, "highest_NQR_line_MHz": 0.145}, "H15": {"Vzz_1e21_V_per_m2": 2.76, "asymmetry": 0.02, "isotope": "2H", "quadrupole_coupling_size_MHz": 0.191, "highest_NQR_line_MHz": 0.144}, "P1": {"Vzz_1e21_V_per_m2": -13.8, "asymmetry": 0.46}, "P2": {"Vzz_1e21_V_per_m2": -14.4, "asymmetry": 0.43}, "P3": {"Vzz_1e21_V_per_m2": -14.1, "asymmetry": 0.42}, "N1": {"Vzz_1e21_V_per_m2": -8.5, "asymmetry": 0.08, "isotope": "14N", "quadrupole_coupling_size_MHz": 4.2, "highest_NQR_line_MHz": 3.24}, "N2": {"Vzz_1e21_V_per_m2": -8.56, "asymmetry": 0.1, "isotope": "14N", "quadrupole_coupling_size_MHz": 4.23, "highest_NQR_line_MHz": 3.28}, "N3": {"Vzz_1e21_V_per_m2": -8.43, "asymmetry": 0.06, "isotope": "14N", "quadrupole_coupling_size_MHz": 4.17, "highest_NQR_line_MHz": 3.19}, "Cl1": {"Vzz_1e21_V_per_m2": 22.0, "asymmetry": 0.13, "Vzz_axis": "towards a neighbouring P", "isotope": "35Cl", "quadrupole_coupling_size_MHz": 43.5, "highest_NQR_line_MHz": 21.8}, "Cl2": {"Vzz_1e21_V_per_m2": 22.8, "asymmetry": 0.09, "Vzz_axis": "towards a neighbouring P", "isotope": "35Cl", "quadrupole_coupling_size_MHz": 45.1, "highest_NQR_line_MHz": 22.6}, "Cl3": {"Vzz_1e21_V_per_m2": 20.7, "asymmetry": 0.15, "Vzz_axis": "towards a neighbouring P", "isotope": "35Cl", "quadrupole_coupling_size_MHz": 41.0, "highest_NQR_line_MHz": 20.6}}}, "ground_state": {"method": "r²SCAN+rVV10", "program": "dft", "energy_above_hull_meV_per_atom": 174, "magnetic_order": "none"}, "notes_on_the_results": {"notes": ["By Löwdin's projections, Cl1's p orbital along the axis of Vzz holds 1.51 electrons, and the two across it 1.94 each on average; Cl2's p orbital along the axis of Vzz holds 1.50 electrons, and the two across it 1.94 each on average; Cl3's p orbital along the axis of Vzz holds 1.53 electrons, and the two across it 1.94 each on average. These counts move charge from anions to cations, so they compare only between sites with like neighbours, and to about 0.03 electron. In our tests such counts followed large changes of a gradient, but not always those of about 10%.", "The remaining notes are on the crystal's structure and ground state.", "Its volume ends 6% smaller than in the measured structure from which it began. The calculation leaves out thermal and zero-point expansion."]}, "run_times": {"this_property": ["r²SCAN+rVV10 single point with electric field gradients (60 atoms, 72 k-points): 27 s on 16 vCPUs (AMD EPYC).", "r²SCAN+rVV10 single point (60 atoms, 72 k-points): 38 s on 16 vCPUs (AMD EPYC).", "Together these used 17 vCPU-minutes."]}}